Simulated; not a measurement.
{"formula": "TaFeRhPt", "space_group": "Pmmm", "property": "magnetocrystalline anisotropy and orbital moments", "method": {"name": "r²SCAN with spin–orbit coupling, in the projected form, by second variation, summed by tetrahedra", "program": "dft", "known_error": "On 20 ferromagnetic metals in our tests, given their measured structures and orders, it had the measured easy direction for 16 and the anisotropy constant within a factor of two for 10, but another order can reverse its sign. r²SCAN has no unique form for spins that can tilt. On 60 random magnets with small cells, in the DFT code but with smearing, older PAW data and coarser k-meshes, the spin–orbit part in its multicollinear form, which we trust less, differed from the projected form's by a median of 21%, and had the other sign for 6. In the projected form, second variation came within 10% of self-consistent runs for 56 of the 58 of those that had both."}, "notes": ["The anisotropy field is 2K/M, the magnetic hardness is √(K/μ₀M²), and the bound on the energy product is for a coercivity as large as that field.", "The anisotropy is for 0 K, and includes the dipolar energy. We haven't tested the orbital moments against measurements.", "The remaining notes are on the crystal's structure and ground state.", "r²SCAN puts the magnetic metals Cr, Fe and Co too low in energy beside many of their compounds, so one that has been made can seem unstable, most of all where that element is among its competing phases.", "r²SCAN can give a metal moments that are too large, or that the real one lacks, and can choose the wrong order."], "caution": "Some of these results are doubtful; see the notes after them.", "values": {"anisotropy_constant_MJ_per_m3": 0.29, "anisotropy_energy_meV_per_magnetic_atom": 0.11, "easy_axis": "a", "hard_axis": "c", "direction_is_clear_of_the_k_point_error": true, "anisotropy_field_T": 1.9, "magnetic_hardness_parameter": 1.56, "bound_on_the_energy_product_kJ_per_m3": 30, "spin_magnetisation_T": 0.39, "orbital_moments_μB": {"spins along a": {"Ta": -0.045, "Fe": 0.057, "Rh": -0.003, "Pt": 0.012}, "spins along b": {"Ta": -0.043, "Fe": 0.081, "Rh": -0.008, "Pt": 0.016}}}, "structure": {"cell": {"a": 3.817, "b": 3.831, "c": 3.943}, "sites": [["Ta", "1a", 0, 0, 0], ["Fe", "1d", 0.5, 0, 0.5], ["Rh", "1f", 0.5, 0.5, 0], ["Pt", "1g", 0, 0.5, 0.5]], "relaxed_in": "r²SCAN", "starting_structure": "a calculated one from the Alexandria database"}, "ground_state": {"method": "r²SCAN", "program": "dft", "energy_above_hull_meV_per_atom": 16, "magnetic_order": "ferromagnetic"}, "notes_on_the_results": {"notes": ["Spin–orbit coupling is added to the collinear state by second variation. In r²SCAN the spin moments within atomic spheres are Ta −0.44, Fe 2.62, Rh 0.10, Pt 0.05 μB. The magnetic atoms are taken to be those of Fe.", "The easiest direction is a. Spins along b cost 0.105 meV per magnetic atom more, and along c, the hardest, 1.093. The barrier between the first two is K = 0.293 MJ/m³, to within about 0.085 from the k-points and how they are summed.", "In meV per magnetic atom, the energy along b less that along a is made of +0.113 from spin–orbit coupling in second variation with smearing, +0.015 from removing the smearing and −0.023 from the dipolar fields between the atoms (without a sample's shape). Half the change in each element's spin–orbit energy is Ta +0.857, Fe −0.159, Rh +0.045, Pt −0.740. That splits what two elements cause together equally between them, and would add up to the first part if second order were exact.", "Orbital moments are means over a site's atoms, projected on orthogonalised (Löwdin) atomic orbitals, in second variation, and positive where parallel to the atom's spin.", "The elements' parts nearly cancel, so second variation may be far off a self-consistent result.", "The dipolar part is summed over the spin density of the run without spin–orbit coupling. It leaves out each atom's field on itself, taking an atom to be all the points that lie nearest to it. With touching spheres as the atoms, it would be −0.024 meV per magnetic atom, in place of −0.023.", "In its projected form, r²SCAN sees the spin density only along the direction that is being tested, so a tilt of the spins away from that direction has no exchange field.", "The finest k-mesh has 18,522 points. The directions' energies are summed on it by tetrahedra, which have no smearing but converge more slowly with the k-mesh. The density, the spin and orbital moments and the elements' shares have a Gaussian smearing of 0.1 eV. The PAW data and the cutoff, of 627 eV, are the defaults of the DFT code."]}, "run_times": {"this_property": ["r²SCAN single point (4 atoms, 686 k-points, spin-polarised): 20 s on 4 vCPUs (Intel Xeon).", "NumPy and SciPy, dipolar sum over the spin density: 2 s on 4 vCPUs (Intel Xeon).", "r²SCAN single point with force-theorem magnetic anisotropy, continued from the converged state, 2 runs (4 atoms, 686 k-points, spin-polarised): 3.2 min (5,488-point k-mesh for the non-self-consistent bands) and 6.3 min (18,522-point k-mesh for the non-self-consistent bands) on 4 vCPUs (Intel Xeon).", "Together these used 40 vCPU-minutes."]}}